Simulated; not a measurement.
{"formula": "TlFe3F9", "space_group": "Amm2", "property": "electric field gradients and quadrupole couplings", "method": {"name": "r²SCAN+U (U = 2.5 eV on Fe)", "program": "dft", "known_error": "In our tests on 74 crystals, none a known magnet or with a U, 83 quadrupole couplings lay typically 10% from the measured ones, but small ones can be far off, and in four salts with nearly degenerate d orbitals Fe's Mössbauer splittings were mostly 1.6 to 3 times too large."}, "notes": ["The gradients are for atoms at rest. Vzz is the tensor's principal value of largest size. A site's number counts its element's sites in the structure's order.", "Spin–orbit coupling is left out, which can move the gradients at and beside Tl. In our tests it moved some heavy elements' by next to nothing, and Bi's in Bi₂Se₃ by over half.", "We haven't compared a gradient at Tl with measurement, so the known error doesn't cover it.", "The gradients are those of the magnetic state, whose order, uneven filling of the orbitals or slight distortion can give a site a gradient or an asymmetry that the structure's symmetry forbids. Where it makes a site's atoms differ, the largest is given.", "The remaining notes are on the crystal's structure and ground state.", "In our tests on five chlorides and bromides, the gap in r²SCAN with a U was up to 1.5 eV too narrow. We have tested no fluoride, whose gap may be several eV too narrow.", "r²SCAN+U can choose the wrong magnetic order, or give one to a crystal that really has none.", "With a U, an order of the d orbitals can distort a crystal far more than it really does."], "caution": "Some of these results are doubtful; see the notes after them.", "values": {"sites": {"Tl": {"Vzz_1e21_V_per_m2": 4.71, "asymmetry": 0.82}, "Fe1": {"Vzz_1e21_V_per_m2": 15.8, "asymmetry": 0.11}, "Fe2": {"Vzz_1e21_V_per_m2": -4.06, "asymmetry": 0.1}, "F1": {"Vzz_1e21_V_per_m2": 8.52, "asymmetry": 0.28, "Vzz_axis": "along a (towards a neighbouring Fe)"}, "F2": {"Vzz_1e21_V_per_m2": 12.2, "asymmetry": 0.07, "Vzz_axis": "along a (towards a neighbouring Fe)"}, "F3": {"Vzz_1e21_V_per_m2": 6.51, "asymmetry": 0.38, "Vzz_axis": "towards a neighbouring Fe"}, "F4": {"Vzz_1e21_V_per_m2": 8.86, "asymmetry": 0.17, "Vzz_axis": "at 15° to its shortest bond (to Fe)"}, "F5": {"Vzz_1e21_V_per_m2": 11.1, "asymmetry": 0.08, "Vzz_axis": "along c (towards a neighbouring Fe)"}}}, "structure": {"cell": {"a": 3.898, "b": 13.078, "c": 7.62}, "sites": [["Tl", "2a", 0, 0, 0], ["Fe", "2b", 0.5, 0, 0.4098], ["Fe", "4e", 0.5, 0.2476, 0.6528], ["F", "2a", 0, 0, 0.3744], ["F", "4d", 0, 0.2462, 0.1515], ["F", "4e", 0.5, 0.1054, 0.1884], ["F", "4e", 0.5, 0.1061, 0.6109], ["F", "4e", 0.5, 0.2209, 0.9026]], "relaxed_in": "r²SCAN+U (U = 2.5 eV on Fe)", "starting_structure": "a calculated one from the Alexandria database"}, "ground_state": {"method": "r²SCAN+U", "program": "dft", "energy_above_hull_meV_per_atom": 6, "magnetic_order": "antiferromagnetic"}, "notes_on_the_results": {"notes": ["By Löwdin's projections, F2's p orbital along the axis of Vzz holds 1.81 electrons, and the two across it 1.95 each on average; F4's p orbital along the axis of Vzz holds 1.83 electrons, and the two across it 1.94 each on average; F5's p orbital along the axis of Vzz holds 1.82 electrons, and the two across it 1.94 each on average. These counts move charge from anions to cations, so they compare only between sites with like neighbours, and to about 0.03 electron. In our tests an imbalance of under 0.2 electron followed the gradient poorly.", "Where the asymmetry is near 1, Vzz's sign and axis say little.", "The remaining notes are on the crystal's structure and ground state.", "The crystal's relaxation began in space group P6/mmm with 13 atoms in the primitive cell, and didn't keep that symmetry.", "The electrons with a U may settle in several states, and this is the lowest that a search found in this cell."]}, "run_times": {"this_property": ["r²SCAN+U single point with electric field gradients (26 atoms, 5×5×5 k-mesh, spin-polarised): 1.7 min on 16 vCPUs (Intel Xeon).", "r²SCAN+U single point (26 atoms, 5×5×5 k-mesh, spin-polarised): 2.5 min on 16 vCPUs (Intel Xeon).", "Together these used 67 vCPU-minutes."]}}